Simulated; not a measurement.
{"formula": "NaBr", "space_group": "Fm-3m", "property": "the cohesive energy", "method": {"name": "diffusion Monte Carlo on cohesion, starting from the crystal as relaxed in r²SCAN+rVV10", "program": "QMCPACK 4.4.0; Quantum ESPRESSO 7.5", "as_run": ["QMCPACK calculated the energy by diffusion Monte Carlo, with the nodes of LDA's orbitals, for the structure that r²SCAN+rVV10 relaxed, and moved no atom."], "by_quantity": ["cohesive energy: diffusion Monte Carlo"], "in_general": "Fixed-node diffusion Monte Carlo on LDA's orbitals with ccECP pseudopotentials, extrapolated from two supercells and two time steps, without vibrations or spin–orbit coupling. In our tests this set-up missed twelve simple crystals' measurements without zero-point energy (Goldzak et al., 2022) by 0.05 eV per atom on average and 0.12 at most. r²SCAN's average was 0.06. This set-up missed some compounds of Ti or later groups' metals by up to 0.8. Quantum ESPRESSO gives the crystal's orbitals and size corrections, and QMCPACK its energy. The free atoms are QMCPACK's on PySCF's orbitals, or PySCF's alone for H, Li, Be, Na and Mg. Our own scripts extrapolate the energies.", "caveats": ["Spin–orbit coupling, which is left out, lowers the free atoms by about 0.08 eV per atom, by measured or calculated levels, so the cohesive energy of NaBr is too high by up to about that much, here and in a functional alike.", "The error is that of the walks' statistics and of the extrapolation from two supercells to an endless crystal, with an allowance for the fixed nodes and the pseudopotentials. That allowance, 0.06 eV per atom, mostly cancels between two forms of one formula. But a run scatters by about 0.02, or about its statistical error where that is larger, and such scatter doesn't cancel."]}, "notes": ["QMCPACK calculated the energy by diffusion Monte Carlo, with the nodes of LDA's orbitals, for the structure that r²SCAN+rVV10 relaxed, and moved no atom.", "The error is that of the walks' statistics and of the extrapolation from two supercells to an endless crystal, with an allowance for the fixed nodes and the pseudopotentials. That allowance, 0.06 eV per atom, mostly cancels between two forms of one formula. But a run scatters by about 0.02, or about its statistical error where that is larger, and such scatter doesn't cancel. The statistical error is a chosen aim, which longer walks would lower."], "structure": {"cell": {"a": 5.897}, "sites": [["Na", "4a", 0, 0, 0], ["Br", "4b", 0.5, 0.5, 0.5]], "relaxed_in": "r²SCAN+rVV10", "starting_structure": "a measured one from the Crystallography Open Database"}, "values": {"cohesive_energy_by_diffusion_Monte_Carlo_in_eV_per_atom": 3.09, "correction_by_diffusion_Monte_Carlo_to_the_cohesive_energy_in_eV_per_atom": -0.02}, "notes_on_the_results": {"notes": ["Cohesive energy by diffusion Monte Carlo: 3.09 ± 0.07 eV per atom, from free atoms with the same pseudopotentials, without zero-point motion.", "r²SCAN+rVV10 itself gives 3.11 eV per atom, so the correction by diffusion Monte Carlo is −0.02 ± 0.07.", "The walks were in supercells of 16 and 60 atoms at a time step of 0.025 Ha⁻¹, and in the smaller at 0.05 too. Their cohesive energies were first corrected in LDA, by +0.002 and −0.003 eV per atom for their k-points, and by −0.272 and −0.072 for their size, after Kwee, Zhang and Krakauer (2008). The extrapolation to an endless crystal then changes the larger's by +0.009, and that to no time step by +0.003. The walks' statistics alone give an error of 0.014. Spin–orbit coupling, which is left out, lowers the free atoms by about 0.08 eV per atom, by measured or calculated levels, so the cohesive energy of NaBr is too high by up to about that much, here and in a functional alike."], "on_the_method": {"uncertainty_of_the_calculation": {"cohesive energy": "0.07 eV per atom"}}}, "run_times": {"this_calculation": ["Quantum ESPRESSO, LDA ground states without and with the KZK finite-size correction (2 atoms, 288 k-points, 140 Ry cutoff): 10 s on 16 vCPUs (AMD EPYC)."]}}